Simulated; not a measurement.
{"formula": "Ca5Pd", "space_group": "Pmma", "property": "Bader charges", "method": {"name": "r²SCAN, with Bader's analysis of the density", "program": "our DFT code", "known_error": "In our tests on over 100 crystals, our DFT code's and VASP's mean charges of an element differed by 0.01 e in the median, and by about 0.3 e at most, in perchlorates, where our DFT code's match a calculation with all the electrons."}, "notes": ["A Bader charge is not an oxidation state: in a salt it's usually smaller, and in an alloy it also counts how the atoms share the space.", "Our own script averages the atoms' charges, and gives any maximum of the density on a bond between two like atoms of a non-metal or metalloid to those atoms.", "Electrons between the atoms, as in an electride, count as an atom's unless the density has a maximum there."], "caution": "Some of these results are doubtful; see the notes after them.", "values": {"mean_charges_e": {"Ca": null, "Pd": -3.03}, "mean_basin_volumes_Å3": {"Ca": 26.8, "Pd": 57.9}, "electrons_outside_the_atoms_per_formula_unit": null}, "structure": {"cell": {"a": 10.825, "b": 4.303, "c": 9.158}, "sites": [["Ca", "2a", 0, 0, 0], ["Ca", "2e", 0.25, 0, 0.4013], ["Ca", "2f", 0.25, 0.5, 0.0477], ["Ca", "4j", 0.0782, 0.5, 0.6891], ["Pd", "2e", 0.25, 0, 0.8156]], "relaxed_in": "r²SCAN", "starting_structure": "a calculated one from the Alexandria database"}, "ground_state": {"method": "r²SCAN", "program": "our DFT code", "energy_above_hull_meV_per_atom": 34, "magnetic_order": "none"}, "notes_on_the_results": {"notes": ["The density has maxima away from the nuclei, whose 1.15 electrons per formula unit belong to no atom.", "Some are so faint that a small change of the density could remove them. Ca has +0.84 e with them and about +0.61 without, so its charge is not settled.", "The basins leave out 10% of the cell, where the density is under 0.001 electrons per bohr³ or belongs to no atom.", "The remaining notes are on the crystal's structure and ground state.", "The crystal lies 34 meV per atom above another structure of this formula, one built by analogy with a form of Ca₅Ni, in space group Pnma."]}, "run_times": {"this_property": ["Our DFT code, r²SCAN single point with Bader charges (12 atoms, 216 k-points): 17 s on 16 vCPUs (AMD EPYC)."]}}